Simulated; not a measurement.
{"formula": "ScRhAs", "space_group": "P-62m", "property": "electric field gradients and quadrupole couplings", "method": {"name": "r²SCAN", "program": "dft", "known_error": "In our tests on 74 crystals, 83 quadrupole couplings of various elements lay typically 10% from the measured ones, and within 25% four times in five, though small ones can be far off."}, "notes": ["The gradients are for atoms at rest. Vzz is the tensor's principal value of largest size. A coupling is the size of eQVzz/h, for the isotope's tabulated quadrupole moment Q (Stone, IAEA, INDC(NDS)-0833, 2021). A site's number counts its element's sites in the structure's order."], "caution": "Some of these results are doubtful; see the notes after them.", "structure": {"cell": {"a": 6.595, "c": 3.902}, "sites": [["Sc", "3f", 0.4194, 0, 0], ["Rh", "3g", 0.7524, 0, 0.5], ["As", "1a", 0, 0, 0], ["As", "2d", "1/3", "2/3", 0.5]], "relaxed_in": "r²SCAN", "starting_structure": "a calculated one from the Open Quantum Materials Database"}, "values": {"sites": {"Sc": {"Vzz_1e21_V_per_m2": -0.86, "asymmetry": 0.6, "isotope": "45Sc", "quadrupole_coupling_size_MHz": 4.59, "highest_NQR_line_MHz": 0.947}, "Rh": {"Vzz_1e21_V_per_m2": 2.54, "asymmetry": 0.79}, "As1": {"Vzz_1e21_V_per_m2": -2.82, "asymmetry": 0.0, "Vzz_axis": "along c", "isotope": "75As", "quadrupole_coupling_size_MHz": 21.2, "highest_NQR_line_MHz": 10.6}, "As2": {"Vzz_1e21_V_per_m2": -8.09, "asymmetry": 0.0, "Vzz_axis": "along c", "isotope": "75As", "quadrupole_coupling_size_MHz": 60.9, "highest_NQR_line_MHz": 30.4}}}, "ground_state": {"method": "r²SCAN", "program": "dft", "energy_above_hull_meV_per_atom": 0, "magnetic_order": "none"}, "notes_on_the_results": {"notes": ["By Löwdin's projections, As1's p orbital along the axis of Vzz holds 1.26 electrons, and the two across it 1.25 each on average; As2's p orbital along the axis of Vzz holds 1.38 electrons, and the two across it 1.28 each on average. These counts move charge from anions to cations, so they compare only between sites with like neighbours, and to about 0.03 electron. In our tests an imbalance of under 0.2 electron followed the gradient poorly.", "At Sc and Rh, a coarser mesh of k-points may change the gradient by up to a quarter, or by 0.04 × 10²¹ V/m² where it is small."]}, "run_times": {"this_property": ["r²SCAN single point with electric field gradients (9 atoms, 3,549 k-points): 23 s on 16 vCPUs (AMD EPYC).", "r²SCAN single point with electric field gradients (9 atoms, 1,600 k-points): 38 s on 4 vCPUs (AMD EPYC).", "r²SCAN single point (9 atoms, 832 k-points): 31 s on 4 vCPUs (AMD EPYC).", "Together these used 11 vCPU-minutes."]}}